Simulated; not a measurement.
{"formula": "BaO", "space_group": "P6_3/mmc", "property": "dielectric response", "method": {"name": "r²SCAN perturbation theory for the field, and r²SCAN+rVV10 finite displacements for the vibrations, at 0 K", "program": "dft", "known_error": "In our tests against measurements, in r²SCAN, electronic permittivities of main-group and closed-shell compounds were typically 4% too high (65 crystals), and static ones under 20 were 4% off (85, mostly measured at room temperature)."}, "notes": ["The indices and the reflectance, at normal incidence, hold well below the gap and above the vibrations, and the polarisability is by Clausius and Mossotti's relation. A single permittivity is a mean over directions, and the single index and the reflectance follow from the mean electronic permittivity. The principal indices are listed lowest first, and the birefringence is their spread.", "Tensors have x along a and y in the plane of a and b, and a Born tensor is that of the atom at its site's listed position, with a row for each direction of the field.", "The listed frequencies are harmonic, at Γ and transverse, with each degenerate set given once. Stability away from Γ wasn't calculated.", "The remaining notes are on the crystal's structure and ground state.", "The gap in r²SCAN+rVV10 is typically 20 to 30% too narrow, by our tests."], "structure": {"cell": {"a": 4.519, "c": 5.552}, "sites": [["Ba", "2c", "1/3", "2/3", 0.25], ["O", "2d", "1/3", "2/3", 0.75]], "relaxed_in": "r²SCAN+rVV10", "starting_structure": "a calculated one from the Materials Project"}, "values": {"static_permittivity": 17.8, "electronic_permittivity": 3.45, "ionic_permittivity": 14.4, "refractive_index": 1.86, "principal_refractive_indices": [1.847, 1.865, 1.865], "birefringence": 0.018, "reflectance_below_the_gap": 0.09, "electronic_polarisability_Å3_per_formula_unit": 5.27, "static_permittivity_tensor": [[9.58, 0, 0], [0, 9.58, 0], [0, 0, 34.3]], "electronic_permittivity_tensor": [[3.48, 0, 0], [0, 3.48, 0], [0, 0, 3.41]], "born_charges_e": [{"site": "Ba", "mean": 2.48, "tensor": [[2.42, 0, 0], [0, 2.42, 0], [0, 0, 2.59]]}, {"site": "O", "mean": -2.48, "tensor": [[-2.42, 0, 0], [0, -2.42, 0], [0, 0, -2.59]]}], "infrared_active_frequencies_cm-1": [123, 259], "permittivity_that_each_adds": [10.3, 4.07], "other_optical_frequencies_cm-1": [76, 134, 165, 248], "highest_polar_longitudinal_frequency_cm-1": 431}, "measured": ["Measured on BaO (rocksalt, Fm-3m): electronic permittivity 3.83.", "Measured on BaO (Fm-3m): electronic permittivity 3.83.", "Measured on BaO (Fm-3m): electronic permittivity 4 (298 K).", "Measured on BaO (Fm-3m): highest zone-centre phonon 146 cm⁻¹ (infrared TO mode).", "Measured on BaO (Fm-3m): refractive index 1.98 (at 589 nm, made by fusion).", "Measured on BaO (rock-salt, Fm-3m): refractive index 1.98 (at 589 nm).", "Measured on BaO (cubic): static permittivity 34 (at 1 MHz).", "Measured on BaO (Fm-3m): static permittivity 34 (298 K).", "Measured on BaO (Fm-3m): static permittivity 34 (dielectric measurement up to radio frequencies).", "Measured on BaO (cubic, Fm-3m): zone-centre LO phonon 425 cm⁻¹."], "ground_state": {"method": "r²SCAN+rVV10", "program": "dft", "energy_above_hull_meV_per_atom": 69, "magnetic_order": "none"}, "notes_on_the_results": {"notes": ["Of the 14.4 that the ions add to the mean permittivity, 10.3 comes from the vibration at 123 cm⁻¹ (kinetic energy 90% O and 10% Ba) and 4.07 from that at 259 cm⁻¹ (90% O and 10% Ba). The polar vibrations' mean frequency, weighted by what each adds and taken over inverse squares, is 140 cm⁻¹.", "The lowest optical vibration's kinetic energy is 90% Ba and 10% O, and the highest one's 90% O and 10% Ba.", "The structure's symmetry forbids piezoelectricity.", "The remaining notes are on the crystal's structure and ground state.", "The crystal's relaxation began in space group P6_3mc with 4 atoms in the primitive cell, and ended within 0.03 Å of the higher symmetry of space group P6_3/mmc.", "The crystal lies 69 meV per atom above another structure of this formula, a measured one (COD 9008599) in space group Fm-3m."]}, "run_times": {"this_property": ["r²SCAN+rVV10 finite-difference Γ-point phonons with their ground state (4 atoms, 180 k-points): 37 s on 4 vCPUs (Intel Xeon).", "r²SCAN DFPT permittivity and Born charges with their ground state (4 atoms, 180 k-points, further k-points of its own for the field's response): 15 s on 4 vCPUs (AMD EPYC).", "Together these used 3.5 vCPU-minutes."]}}